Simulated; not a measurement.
{"formula": "NaGe3P3", "space_group": "Pmc2_1", "property": "the gap and the moments in a hybrid functional", "method": {"name": "a hybrid functional, starting from the crystal as relaxed in r²SCAN", "program": "dft", "settings": {"hybrid": "r2SCAN0"}, "run_in": "r²SCAN0", "as_run": ["The DFT code calculated the crystal as relaxed in r²SCAN, with no atom moved, in r²SCAN0, which has 25% exact exchange at every range, with the rest of exchange and correlation from r²SCAN."], "in_general": "Bands and any moments are made self-consistent in the hybrid from the ground state's magnetic order, with atoms held and without spin–orbit coupling. The less a crystal screens, the more exact exchange it needs. In our tests against 125 nonmagnetic solids' measured gaps, HSE06 was mostly nearer where PBE0 gave under 5 eV, which averaged 0.5 too wide. PBE0 was nearer above. Beyond 6.5 eV both fell short. The DFT code gives the levels and the moments, and our own scripts find the band edges among them."}, "notes": ["The DFT code calculated the crystal as relaxed in r²SCAN, with no atom moved, in r²SCAN0, which has 25% exact exchange at every range, with the rest of exchange and correlation from r²SCAN."], "values": {"band_gap_by_r²SCAN0_in_eV": 2.59}, "structure": {"cell": {"a": 3.63, "b": 8.412, "c": 10.444}, "sites": [["Na", "2a", 0, 0.1345, 0], ["Ge", "2a", 0, 0.2053, 0.2854], ["Ge", "2a", 0, 0.502, 0.8508], ["Ge", "2b", 0.5, 0.317, 0.5853], ["P", "2a", 0, 0.2725, 0.7209], ["P", "2b", 0.5, 0.129, 0.4226], ["P", "2b", 0.5, 0.434, 0.9875]], "relaxed_in": "r²SCAN", "starting_structure": "a measured one from the Crystallography Open Database"}, "notes_on_the_results": {"notes": ["Band gap (r²SCAN0): 2.59 eV, indirect, from a point near k = (0, 0, 0.44) to the zone-boundary point k = (0.5, 0, 0). The least direct gap is 2.86 eV, at a point near k = (0, 0, 0.44). r²SCAN's own gap is 1.39 eV, from the zone-boundary point k = (0, 0.5, 0) to the zone-boundary point k = (0.5, 0, 0), and its least direct gap is 1.70 eV. Here k is in the reciprocal axes of the conventional cell."]}, "run_times": {"this_calculation": ["r²SCAN0 single point with band energies (14 atoms, 48 k-points, bands at 2 k-points): 89 s on 16 vCPUs (Intel Xeon)."]}}